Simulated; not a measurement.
{"formula": "CsCr3S3", "space_group": "P6_3/m", "property": "band gap", "method": {"name": "HSE06, without phonons or spin–orbit coupling", "program": "dft", "known_error": "In our tests on 44 magnetic insulators of 3d metals, HSE06 missed the measured gap, mostly an edge of absorption, by 0.7 eV on average, and was usually too wide."}, "notes": ["HSE06 can open a false gap in a magnetic chalcogenide, pnictide or intermetallic compound of V, Cr, Fe, Co or Ni that is really a metal, or make a real gap far too wide: in one of our tests three times the measured one.", "The remaining notes are on the crystal's structure and ground state.", "r²SCAN can choose the wrong magnetic order, or give one to a crystal that really has none."], "values": {"band_gap_eV": 1.87, "gap_type": "direct", "valence_top_at": "M", "conduction_bottom_at": "M", "least_direct_gap_eV": 1.87}, "structure": {"cell": {"a": 9.324, "c": 4.392}, "sites": [["Cs", "2c", "1/3", "2/3", 0.25], ["Cr", "6h", 0.0285, 0.1976, 0.25], ["S", "6h", 0.3164, 0.2692, 0.25]], "relaxed_in": "r²SCAN", "starting_structure": "a guess, made by putting other elements into another crystal's structure, and relaxing or resizing it with learned potentials"}, "ground_state": {"method": "r²SCAN", "program": "dft", "energy_above_hull_meV_per_atom": 0, "band_gap_eV": 1.02, "magnetic_order": "antiferromagnetic"}, "notes_on_the_results": {"notes": ["The valence bands are as high at K, to within 0.01 eV."]}, "run_times": {"this_property": ["HSE06 single point with band energies (14 atoms, 45 k-points, bands at 1 k-point, spin-polarised): 91 s on 16 vCPUs (Intel Xeon)."]}}